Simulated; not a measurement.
{"formula": "Li3Mn2PuSe6", "space_group": "C2/m", "property": "band gap", "method": {"name": "HSE06, without phonons or spin–orbit coupling", "program": "dft"}, "notes": ["HSE06 exaggerates a metal's splitting of the spins, and can make a half-metal of one that really has no such gap, or no moments.", "The calculation keeps the crystal's symmetry, so it could miss a gap that needs orbitals or charges to order, or atoms to pair.", "The remaining notes are on the crystal's structure and ground state.", "A partly filled 5f shell has several states in r²SCAN, and a calculation can end in one that is up to 0.1 eV per atom above the lowest, with another gap and another ranking of the magnetic orders.", "r²SCAN puts the filled 5f levels of plutonium too high and the empty ones too low, which can close a gap, and then makes its magnetic order unreliable.", "Without a U, r²SCAN can turn an insulating sulfide or selenide with moments into a metal, as r²SCAN did GaV₄S₈ in our tests, though most such metals had no gap in HSE06 either.", "r²SCAN can give a metal moments that are too large, or that the real one lacks, and can choose the wrong order."], "caution": "Some of these results are doubtful; see the notes after them.", "structure": {"cell": {"a": 6.784, "b": 11.454, "c": 6.804, "beta": 109.55}, "sites": [["Li", "2a", 0, 0, 0], ["Li", "4g", 0, 0.3354, 0], ["Mn", "4h", 0, 0.169, 0.5], ["Pu", "2d", 0, 0.5, 0.5], ["Se", "4i", 0.2228, 0, 0.7359], ["Se", "8j", 0.2488, 0.1767, 0.2556]], "relaxed_in": "r²SCAN", "starting_structure": "a calculated one from the Alexandria database"}, "values": {"band_gap_eV": 0.0, "gap_of_one_spin_eV": 2.93}, "ground_state": {"method": "r²SCAN", "program": "dft", "energy_above_hull_meV_per_atom": 12, "band_gap_eV": 0.0, "band_gap_with_spin_orbit_eV": 0.0, "magnetic_order": "ferromagnetic"}, "notes_on_the_results": {"notes": ["It is a half-metal in HSE06: the minority spin has a gap of 2.93 eV, with the Fermi level about 0.7 eV above the gap's lower edge.", "In r²SCAN it is a half-metal too.", "The remaining notes are on the crystal's structure and ground state.", "The ground state's moments on plutonium are the spins alone, without the orbital moments that spin–orbit coupling brings. The real moments on plutonium, and their order, may be quite different, or they may vanish."], "on_the_method": {"known_error": "In our tests HSE06 and r²SCAN disagreed on which magnets are half-metals, as on Co₂MnSi and Co₂FeSi, and we have no test of one spin's gap against measurement."}}, "run_times": {"this_property": ["HSE06 single point with band energies, 4 runs (12 atoms, 63 k-points, bands at 14 k-points, spin-polarised): 13 to 68 min each on 16 vCPUs (Intel Xeon), summing to 2.9 h.", "PBEsol+U single point, 3 runs (12 atoms, 18 k-points, spin-polarised): 24 to 31 s each on 4 vCPUs (Intel Xeon), summing to 83 s.", "PBEsol+U search for the lowest filling of the orbitals (12 atoms, 18 k-points, spin-polarised, light settings): 3.9 min on 4 vCPUs (Intel Xeon).", "Together these used 48 vCPU-hours."]}}